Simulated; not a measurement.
{"formula": "ZrNi4Al2", "space_group": "P2_1/m", "property": "optical response and colour of a metal", "method": {"name": "r²SCAN", "program": "dft", "known_error": "In our tests on 21 metals, its reflectance near 633 nm missed the measured one by 4 percentage points in the median, but by 19 to 28 in copper, TiN and AuAl₂, and in an earlier test by 38 in VN."}, "notes": ["The spectrum is that of independent particles, without local fields or spin–orbit coupling. The free electrons' damping isn't calculated, but taken as 0.1 eV. The transitions between bands are smeared by 0.1 eV, and their lifetimes, which would smooth peaks and dips, are left out.", "A reflectance is a flat surface's at normal incidence, and the colour is that of its mirror reflection in daylight. They and ε are means over polarisations. The film is free-standing and has that mean ε, and the sunlight is AM1.5G. The sphere is far smaller than the wavelength, and a value for a range is a mean over photon energy.", "The lowest plasmon is taken as the first energy at which ε₁ rises through zero with an ε₂ under 2, or under 5 if that zero is sharp. The strongest peak of energy loss can lie far higher. Over 8 eV ε₁ often grazes zero, so the plasmon can be many eV wide, and another zero could have counted. Its energy hasn't been tested against measurement."], "values": {"unscreened_plasma_energy_of_free_electrons_eV": 3.32, "least_unscreened_plasma_energy_over_polarisations_eV": 2.53, "polarisation_of_plasmon_and_onset": "in the direction in which the crystal conducts best", "lowest_plasmon_eV": 16.6, "interband_onset_eV": null, "reflectance_percent": {"450 nm": 50, "550 nm": 49, "633 nm": 54, "650 nm": 55}, "permittivity_at_633_nm": {"ε1": -0.74, "ε2": 19}, "interband_ε2": {"0.5 eV": 68, "0.75 eV": 46, "1 eV": 36, "1.25 eV": 31, "1.5 eV": 24, "2 eV": 19, "3 eV": 14, "5 eV": 8.8}, "plasmonic_quality_−ε1/ε2_at_633_nm": 0.04, "colour_CIELAB": {"L*": 76, "a*": 3, "b*": 1, "C*": 3}, "sunlight_absorbed_by_an_opaque_piece_percent": 43, "daylight_through_a_10_nm_film_percent": 26, "width_of_hyperbolic_range_eV": 0.0, "absorption_of_a_small_sphere_in_water_um2_per_um3": {"400 to 700 nm": 15, "700 to 1350 nm": 5.2}, "mean_interband_ε2_from_800_to_2500_nm": 38}, "structure": {"cell": {"a": 5.125, "b": 4.076, "c": 9.114, "beta": 104.9}, "sites": [["Zr", "2e", 0.1076, 0.25, 0.2531], ["Ni", "2e", 0.1049, 0.25, 0.6431], ["Ni", "2e", 0.5703, 0.25, 0.1835], ["Ni", "2e", 0.5659, 0.25, 0.6855], ["Ni", "2e", 0.8124, 0.25, 0.9524], ["Al", "2e", 0.2978, 0.25, 0.9235], ["Al", "2e", 0.6868, 0.25, 0.455]], "relaxed_in": "r²SCAN", "starting_structure": "a calculated one from the Alexandria database"}, "ground_state": {"method": "r²SCAN", "program": "dft", "energy_above_hull_meV_per_atom": 91, "magnetic_order": "none"}, "notes_on_the_results": {"notes": ["The free electrons' plasma energy is 3.32 eV (4.2 along b, 3.0 at 25° from a and 2.5 at 10° from c). The plasmon is given for light polarised in the direction in which the crystal conducts best. That polarisation's ε₁ first rises through zero at 2.22 eV, but with an ε₂ of 15 that is too damped to count as a plasmon. The lowest zero that is sharp, or has little loss, is the plasmon at 16.60 eV.", "For light polarised in the direction in which the crystal conducts best, the ε₂ of the transitions between bands is already over 1 at 0.3 eV, the lowest energy that is looked at, so no onset is given. A clear window, in which it stays under 1 just above the plasmon, is looked for only where the plasmon lies under 5 eV.", "At 633 nm, by axis, ε is −2.6 + 16i nearly perpendicular to the ab plane, −1.6 + 18i along b and 2.0 + 24i at 3° from a.", "The absorption of a small sphere of it in water has no strong, clear peak between 0.5 and 5 eV, but rises to 59 μm² per μm³ by 5 eV. The sphere's plasmon needs ε₁ near −3.5 and a small ε₂.", "From 0.35 eV to 2.21 eV, ε₁ is negative for one polarisation and positive for another, and that is the widest of several such stretches. But to count as hyperbolic it has to be larger in size than ε₂ in both, and no such range is 0.05 eV wide. Within that stretch it comes nearest at 1.08 eV, where ε is −11 + 37i at 44° from c and 8.5 + 37i at 30° from a."]}, "run_times": {"this_property": ["r²SCAN single point with independent-particle optics (14 atoms, 324 k-points, 200 bands, k·p interpolation between the k-points): 81 s on 16 vCPUs (Intel Xeon)."]}}